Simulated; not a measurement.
{"formula": "Mn2P2O7", "space_group": "C2/m", "property": "the electronic and static permittivities, Born charges and optical vibrations at Γ", "method": {"name": "the dielectric response, starting from the crystal as relaxed in r²SCAN+U (U = 1.7 eV on Mn)", "program": "our DFT code", "run_in": "r²SCAN+U, with HSE06's ε∞", "as_run": ["Our DFT code calculated the vibrations at Γ and the Born charges in r²SCAN+U, from the forces and the Berry phases with atoms moved, for the relaxed crystal, in its magnetic order. Perturbation theory here doesn't take that functional with spin, so the electronic permittivity is HSE06's, on the same structure. In our tests HSE06's electronic permittivity was 5% below the measured one in MnO, and 7 to 25% below PBEsol+U's in four oxides."], "by_quantity": ["birefringence: HSE06, on the structure from r²SCAN+U, of the electrons alone, at long wavelengths; in size", "electronic permittivity: HSE06, on the structure from r²SCAN+U", "refractive index: HSE06, on the structure from r²SCAN+U, of the electrons alone, at long wavelengths"], "in_general": "Perturbation theory gives the electronic permittivity and, except in most magnets, the Born charges. Where it can't take the ground state's functional, another stands in. Harmonic vibrations give the ions' part. Against measurements, r²SCAN's electronic permittivity was typically 5% off (HSE06's 2%), at worst 31% high or 66% low, and the top frequency 3%. Across 120 crystals, r²SCAN's static permittivity was typically 4% off below 20, and 21% above. Our DFT code gives the electrons' response and force constants. A repeat uses VASP. Our own scripts take slopes where runs give only forces or Berry phases, impose symmetry and sum rules, find the modes, and apply Gonze and Lee's formulas."}, "notes": ["Our DFT code calculated the vibrations at Γ and the Born charges in r²SCAN+U, from the forces and the Berry phases with atoms moved, for the relaxed crystal, in its magnetic order. Perturbation theory here doesn't take that functional with spin, so the electronic permittivity is HSE06's, on the same structure. In our tests HSE06's electronic permittivity was 5% below the measured one in MnO, and 7 to 25% below PBEsol+U's in four oxides."], "values": {"electronic_permittivity": "2.9 (in HSE06, on the structure from r²SCAN+U)", "static_permittivity": 9.0, "refractive_index": "1.702 (in HSE06, on the structure from r²SCAN+U)", "birefringence": "0.026 (in HSE06, on the structure from r²SCAN+U)", "lowest_optical_vibration_at_Γ_in_cm⁻¹": "92 (in r²SCAN+U)", "highest_vibration_at_Γ_without_the_longitudinal_shift_in_cm⁻¹": "1103 (in r²SCAN+U)", "highest_vibration_at_Γ_with_the_longitudinal_shift_in_cm⁻¹": 1217}, "structure": {"cell": {"a": 6.646, "b": 8.598, "c": 4.55, "beta": 102.63}, "sites": [["Mn", "4g", 0, 0.3086, 0], ["P", "4i", 0.2167, 0, 0.4089], ["O", "2c", 0, 0, 0.5], ["O", "4i", 0.3733, 0, 0.7078], ["O", "8j", 0.226, 0.1472, 0.2257]], "relaxed_in": "r²SCAN+U (U = 1.7 eV on Mn)", "starting_structure": "a calculated one from the Materials Project"}, "notes_on_the_results": {"notes": ["Electronic permittivity ε∞, with the ions held: 2.90 along b, and from 2.85 to 2.94 in the plane of a and c, with a mean of 2.90. Well below the gap and above the vibrations, the mean gives a refractive index of 1.702, and the birefringence is 0.026.", "Born charges in e, as means over directions: Mn +2.48, P +3.92 (principal values +3.62, +3.86 and +4.27), O1 −2.09 (principal values −4.29, −1.02 and −0.95), O2 −1.81 (principal values −2.71, −1.50 and −1.24), O3 −1.77 (principal values −2.62, −1.57 and −1.12).", "Static permittivity, with the ions free and the cell held: 7.56 along b, and from 7.48 to 12.1 in the plane of a and c, with a mean of 9.04. Of the 6.14 that the ions add to the mean, 2.24 comes from the vibration at 153 cm⁻¹ (kinetic energy 61% Mn, 28% O and 11% P), 0.91 from that at 251 cm⁻¹ (53% Mn and 38% O) and 0.53 from that at 299 cm⁻¹ (50% O and 41% Mn). The lowest vibration that adds 0.1 or more is at 92 cm⁻¹ (89% O), and adds 0.43. The polar vibrations' mean frequency, weighted by what each adds and taken over inverse squares, is 178 cm⁻¹.", "Optical vibrations at Γ, without the longitudinal shift, run from 92 to 1103 cm⁻¹, and number 30. The lowest one's kinetic energy is 89% O, and the highest one's 91% O. With the field that a long polar wave brings, the highest frequency in any direction is 1217 cm⁻¹, and that vibration's kinetic energy is 58% O and 42% P.", "For comparison, the crystal was relaxed again and calculated wholly in PBEsol, with a U of 3.9 eV on Mn. Its volume there is 0.3% larger. That gives a mean electronic permittivity of 3.17 and a static one of 9.78, with the lowest vibration at 88 cm⁻¹."]}, "run_times": {"this_calculation": ["Our DFT code, r²SCAN+U finite-difference Γ-point phonons with their ground state (22 atoms, 40 k-points, spin-polarised): 13 min on 16 vCPUs (Intel Xeon).", "Our DFT code, r²SCAN+U single point with Berry-phase polarisation, 20 runs (22 atoms, 60 k-points, spin-polarised): 37 s to 2.4 min each on 16 vCPUs, summing to 27 min.", "Our DFT code, HSE06 single point (22 atoms, 12 k-points, spin-polarised): 20 s on 16 vCPUs (Intel Xeon).", "Our DFT code, HSE06 DFPT permittivity and Born charges with their ground state (22 atoms, 12 k-points, spin-polarised): 5.5 min on 16 vCPUs (AMD EPYC).", "Our DFT code, PBEsol+U single point (22 atoms, 40 k-points, spin-polarised): 10 s on 4 vCPUs (Intel Xeon).", "Our DFT code, PBEsol+U single point (22 atoms, 144 k-points, spin-polarised): 7 s on 16 vCPUs (AMD EPYC).", "Our DFT code, PBEsol+U relaxation (22 atoms, 40 k-points, spin-polarised, 6 steps): 6 s on 16 vCPUs (AMD EPYC).", "Our DFT code, PBEsol+U single point with band energies, 3 runs (22 atoms, 144 k-points, spin-polarised): from 10 s (bands at 47 k-points) to 23 s (bands at 10 k-points) on 16 vCPUs, summing to 47 s.", "Our DFT code, PBEsol+U DFPT Γ-point phonons, permittivity and Born charges with their ground state (22 atoms, 40 k-points, spin-polarised): 5.5 min on 16 vCPUs (AMD EPYC).", "Together these used 14 vCPU-hours."]}}